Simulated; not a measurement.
{"fragment": "SiH3", "formula": "SiH3", "covered_by": "PF3*, 7 in the cell, or 4.4 a nm²", "face": "IrSi(011)", "about": "Part of a network of reactions for the thermal atomic layer deposition of IrSi on itself. The slab was cut from the crystal at rev-vdW-DF2's lattice (a = 5.556, b = 3.295, c = 6.265 Å), and is 7.4 Å thick, with its lowest 50% of atoms held and Si outermost. In rev-vdW-DF2 it had the lowest surface energy, by only 1 to 3%, of 38 endings of 9 low-index faces that aren't polar, each in its smallest cell, at chemical potentials midway between those of the film's equilibria with its two neighbouring solids. In rev-vdW-DF2's tests of this slab with Cl, CO and an adatom, a finer k-mesh than the energies' moved an energy of adsorption by up to 0.03 eV (1.6%), and more held layers by 0.07 eV (4.1%), where the percentages are of those energies' mean size.", "method": "Plane-wave PAW DFT in our DFT code. rev-vdW-DF2 made the structures and vibrations, from starts that learned potentials proposed, and r²SCAN+rVV10, optB88-vdW and RPBE are single points on those structures. optB88-vdW is close kin to rev-vdW-DF2, so their agreement shows little. RPBE has no dispersion, so it binds large fragments too weakly, to the slab and to each other. A star marks what is adsorbed. Energies are electronic, with no zero-point energy unless they say so. PET-MAD ran with D3 dispersion. The slab is Ir48Si48, with its lowest 48 atoms held, in a cell of 1.57 nm² by 22.5 Å, with a dipole correction. Its k-mesh is 2×2 shifted for structures and 2×2 shifted for energies, which are extrapolated from a Gaussian smearing of 0.2 eV. Each energy had a search for lower electronic states. rev-vdW-DF2's also tested for a magnet, and the other methods have spin only where it found one. In a bond or a structure the slab's atoms are marked (s) and the layer's (l), and z is from the slab's highest atom under the layer alone. Atoms count as bonded within 1.22 times the sum of their covalent radii plus 0.1 Å, and hollows of different stacking aren't told apart. Wavenumbers are with the slab held still, so by the reduced mass the stretch of a bond to one of its atoms is too low, by up to about half where that atom is much the lighter. The layer is held still too, so the stretch of a heavy atom's bond to one of its light atoms can be several times too low. The layer's copies are spectators, and whatever the equation names is added to them. Every structure has that same count, which stay whole on the slab but are arranged anew, and its energy is taken against the layer alone, as its own search arranged it, which needn't be the lowest way. What is added can squeeze the spectators into the rest of a small cell, which can cost more than on a wide face at this coverage. Only a metal atom that is added, bare or in a complex, may bond to spectators, and not if one of its ligands is their like. Any other bond to one counts as another species, and so as another step. Whether such a layer would form, or last at a process's temperature, isn't tested here.", "the_layer_alone_in_rev-vdW-DF2": {"copies_by_their_bonds": {"P to 1 Ir": 7}}, "known_errors": ["Against 9 binding energies of H, O and small molecules on Ru, Rh and Ir, derived from measurements, the mean absolute error was 0.33 eV (29% of the mean size) in rev-vdW-DF2, 0.49 (43%) in r²SCAN+rVV10, 0.33 (29%) in optB88-vdW and 0.29 (25%) in RPBE. In rev-vdW-DF2, all of them were too strong. RPBE's error is mostly that of NH₃ and two alkanes, which it binds too weakly or not at all. In rev-vdW-DF2, 7 differences between them of over 0.2 eV (0.61 on average) were 25% off, and 100% had the right sign. So rev-vdW-DF2 missed our pass mark (0.2 eV and 25%, with differences under 50% off and 85% right in sign). Trends between faces are barely tested. No measured case had a halogen, a precursor or a large ligand, or was on Mo or a compound.", "That check is of clean faces. Among spectators only two values were checked, water's binding among O on Ru and CO's barrier to burning among O on Rh (with 0.44 of a layer, against the measured 0.5), and the mean absolute error was 0.18 eV (20% of the mean size) in rev-vdW-DF2, 0.33 (37%) in r²SCAN+rVV10, 0.18 (21%) in optB88-vdW and 0.27 (30%) in RPBE. These are too few for a pass.", "A lower arrangement may exist. A fragment that is no step's reactant has seldom had such a start.", "Of 161 random states and tops on covered faces, a search twice as long from another seed found one lower by over 0.1 eV for 29 (18%), by 1.12 eV at most, and only a higher one for 25. It found one for 1 of the 2 that had none.", "In 14 random cases with no spin in the narrower cells, VASP's r²SCAN+rVV10 gave the saddles' heights over their two ends within 0.008 eV of this program's on average (1.0% of their mean size), and 0.04 eV at worst."], "search": "The learned potential PET-MAD relaxed 64 starts, and then 32 changes to the lowest. Some were set aside, as a spectator broke up (10 starts); it broke up (7 starts); it bonded to a spectator (1 start). Another learned potential relaxed the lowest again. DFT relaxed 5 of the proposed structures.", "reaction": "SiH4(g) → SiH3* + 0.5 H2(g)", "its_energy_eV": {"covered": {"rev-vdW-DF2": -0.54, "r²SCAN+rVV10": -0.8, "optB88-vdW": -0.43, "RPBE": 0.36, "range": "1.16 eV, 218% of their mean size (0.37 eV without RPBE)", "signs": "differ, but only by RPBE's"}, "clean": {"rev-vdW-DF2": -1.43, "r²SCAN+rVV10": -1.68, "optB88-vdW": -1.28, "RPBE": -0.9}}, "rise_from_the_clean_face_eV": {"rev-vdW-DF2": 0.89, "r²SCAN+rVV10": 0.88, "optB88-vdW": 0.84, "RPBE": 1.26, "range": "0.42 eV, 43% of their mean size (0.05 eV without RPBE)", "signs": "agree"}, "in_rev-vdW-DF2": {"bonded": "Si to 2 Ir; H to 1 Ir", "bonded_on_the_clean_face": "Si to 2 Ir; H to 1 Ir", "bonds_to_the_slab_Å": {"Si1–Ir(s)": [2.39, 2.42], "H2–Ir(s)": [1.72]}, "own_bonds_Å": {"Si1–H2": 1.77, "Si1–H3": 1.5, "Si1–H4": 1.48}, "bader_charge_e": 0.5, "bader_charges_e": {"Si1": 2.08, "H2": -0.31, "H3": -0.63, "H4": -0.64}, "work_function_eV": {"the_layer_alone": 5.32, "with_it": 5.28}, "wavenumbers_cm-1": "156 235 320 411 476 578 773 935 956 1648 2158 2230", "to_the_nearest_spectators_Å": ["H3–F(l) 2.37", "Si1–P(l) 3.44", "Si1–F(l) 3.78"], "structure_Å": "Si1 0.00 0.00 1.37; H2 0.72 -1.61 1.22; H3 -1.07 -0.58 2.24; H4 0.97 0.64 2.29; Ir(s) -0.73 0.87 -0.73; Ir(s) 1.26 -1.15 -0.34; F(l) -2.92 -1.88 2.93; P(l) 0.98 3.21 2.15; F(l) -2.83 1.93 2.97"}, "doubts": ["Some of these results are doubtful; see the notes after them."], "notes_on_the_results": {"doubts": ["In rev-vdW-DF2 1 of 5 starts of SiH3* didn't stay as they were. The lowest of those became SiH2* + H*, 0.03 eV above the given state, which may be short-lived.", "In rev-vdW-DF2 2 of 5 starts of SiH3* on the clean face didn't stay as they were. The lowest of those became SiH2* + H*, 0.30 eV below the given state, which may be short-lived."]}, "run_times": ["a search for a fragment's layers with the learned potential PET-MAD (144 atoms): 4,819 s on 16 vCPUs (AMD EPYC).", "anneals by molecular dynamics, and relaxations with a learned potential, and not DFT (124 atoms): 102 s on one shared H100.", "relaxations with a learned potential, and not DFT, 2 runs (124 to 128 atoms): 2 s each on one shared H100.", "rev-vdW-DF2 relaxation of a slab in our DFT code, 10 runs (124 to 128 atoms): 95 to 393 s each on 16 vCPUs (AMD EPYC, Intel Xeon).", "rev-vdW-DF2 single point on a slab in our DFT code, with a search for lower electronic states, 5 runs (124 to 128 atoms): 106 to 785 s each on 16 vCPUs (AMD EPYC, Intel Xeon).", "a search for a fragment's poses with the learned potential PET-MAD (100 atoms): 189 s on 16 vCPUs (AMD EPYC).", "a search for a fragment's poses among spectators with the learned potential PET-MAD (128 atoms): 713 s on 16 vCPUs (Intel Xeon).", "r²SCAN+rVV10 single point on a slab in our DFT code, with a search for lower electronic states, 2 runs (124 to 128 atoms): 358 to 475 s each on 16 vCPUs (Intel Xeon).", "optB88-vdW single point on a slab in our DFT code, with a search for lower electronic states, 2 runs (124 to 128 atoms): 32 to 37 s each on 16 vCPUs (AMD EPYC).", "RPBE single point on a slab in our DFT code, with a search for lower electronic states, 2 runs (124 to 128 atoms): 35 to 45 s each on 16 vCPUs (AMD EPYC, Intel Xeon).", "rev-vdW-DF2 force constants of an adsorbate by finite differences in our DFT code (128 atoms): 1,022 s on 16 vCPUs (Intel Xeon)."]}